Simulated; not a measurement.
{"formula": "SrCaAu6", "space_group": "Pm-3", "property": "orbital make-up of the electronic states", "method": {"name": "r²SCAN, with Löwdin's projections of the states", "program": "our DFT code", "known_error": "In our tests on 61 crystals, our DFT code and VASP agreed within 0.05 eV on a centre and 1 point on a share nine times in ten, but another choice of orbitals often changes a share by 10 to 60% of itself, and typically moves a centre by 0.1 eV, or by 0.3 for an early metal's d and 0.7 for a metal's p."}, "notes": ["Our DFT code projects the states on free atoms' orbitals, made orthogonal by Löwdin's method, and our own script averages over energy, so counts and shares are approximate.", "A shell's centre is the mean energy of the middle 80% of its filled states, over all its element's atoms, and its marks are the means around their 10% and 90% points. Its count includes its share of the bonds, so a formally empty shell has one too.", "Energies are from the Fermi level, and states are counted down to −12 eV. A shell may have gaps between its marks, so its centre is a mean and needn't be a level. Weight in a distant band can pull a mark far out, and the centre too.", "Densities of states are of both spins, and are converged to about 5%, except beside narrow peaks and in dips. Those at the Fermi level are averaged over about 0.1 eV, so beside a steep edge they take in its tail.", "The empty d shells of Sr and Ca are projected on for the shares, and not for the counts.", "The d shells of Sr and Ca are wide enough to take in part of the neighbours' states, so their weight at the Fermi level can be too high.", "These states are calculated without spin–orbit coupling, which would split Au 5d."], "caution": "Some of these results are doubtful; see the notes after them.", "structure": {"cell": {"a": 5.544}, "sites": [["Sr", "1a", 0, 0, 0], ["Ca", "1b", 0.5, 0.5, 0.5], ["Au", "6f", 0.2526, 0, 0.5]], "relaxed_in": "r²SCAN", "starting_structure": "a calculated one from the Alexandria database"}, "values": {"filled_shells": {"Au 5d": {"electrons_per_atom": 9.8, "centre_eV": -4.18, "lower_mark_eV": -5.5, "upper_mark_eV": -3.0}}, "states_at_the_fermi_level_per_eV_per_atom": 0.29, "mean_states_per_eV_per_atom_in_ranges_from_the_fermi_level": {"−1.5 to 0 eV": 0.23, "−0.3 to 0 eV": 0.29, "0 to 0.3 eV": 0.3, "0 to 1.5 eV": 0.28}, "shares_at_the_fermi_level_percent": {"Sr 4d": 17, "Au 5d": 13, "Ca 3d": 10, "the rest": 60}, "states_at_the_fermi_level_per_eV_per_atom_of_its_element": {"Sr 4d": 0.38, "Ca 3d": 0.24, "Au 5d": 0.049}}, "ground_state": {"method": "r²SCAN", "program": "our DFT code", "energy_above_hull_meV_per_atom": 104, "magnetic_order": "none"}, "notes_on_the_results": {"notes": ["Within 1.5 eV of the Fermi level the density of states, per eV and atom and averaged over about 0.1 eV, is highest (0.38) at +0.60 eV. Within 1.5 eV of the Fermi level it is lowest (0.13) at +0.90 eV.", "The rest of the states lies in shells that aren't named, such as most elements' outer s, or in no orbital, as between the atoms. At the Fermi level it is so large that the named shells are a poor description. Most metals' empty p shells aren't projected on, so their neighbours' counts and shares take in part of that weight."]}, "run_times": {"this_property": ["Our DFT code, r²SCAN single point with density of states, 2 runs (8 atoms, 7×7×7 k-mesh, 12×12×12 k-mesh for the density of states): 57 to 58 s each on 4 vCPUs (Intel Xeon).", "Of these, the runs added for the analysis of the shells (methods run: r²SCAN) used 3.9 vCPU-minutes.", "Of these, the runs added for the analysis of the Fermi level (methods run: r²SCAN) used 3.8 vCPU-minutes.", "A calculation may also rest on runs that weren't added for it."]}}